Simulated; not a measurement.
{"formula": "SrMnAs2", "space_group": "P4/nmm", "property": "magnetic ground state among collinear orders", "method": {"name": "r²SCAN", "program": "dft", "known_error": "On metals of V to Ni other than oxides and halides in our tests, it told rightly whether a magnet has a net moment or is an antiferromagnet in 82 of 96, made strong magnets' net moments 14% too large on average, and gave moments to 13 of 22 that have no magnetic order. Its competing phases and elements may have used any of our builds. Put on one zero, their energies agreed within 0.13 meV per atom in nine of ten, but about one magnetic run in fifty ended in another state."}, "notes": ["The moments are spins alone, and a site's is that within a sphere whose radius is about 0.4 of its atom's shortest bond.", "A label such as As1 counts that element's sites, in the structure's order.", "Plain r²SCAN's moments in the antiferromagnetic metals that we tested were about right where the measured ones are large, but 1 to 2 μB too high where those are about 2 μB or less. Plain r²SCAN also gives moments, small or large, to many metals that have no magnetic order."], "caution": "Some of these results are doubtful; see the notes after them.", "values": {"magnetic_order": "antiferromagnetic", "kind_of_order_is_decided_in_this_method": true, "net_moment_μB_per_formula_unit": 0.0, "site_moments_μB": {"Mn": [3.88, -3.88], "As1": [0.07, -0.07]}, "list_of_orders": [{"order": "the ground state's order (spins opposed in all of the Mn–Mn pairs at 2.90 Å, none at 4.10 Å and none at 11.29 Å)", "energy_meV_per_magnetic_atom": -477}, {"order": "spins opposed in all of the Mn–Mn pairs at 2.90 Å, none at 4.10 Å and all at 11.29 Å", "energy_meV_per_magnetic_atom": -477}, {"order": "spins opposed in half of the Mn–Mn pairs at 2.90 Å, all at 4.10 Å and all at 11.29 Å", "energy_meV_per_magnetic_atom": -364}, {"order": "spins opposed in half of the Mn–Mn pairs at 2.90 Å, all at 4.10 Å and none at 11.29 Å", "energy_meV_per_magnetic_atom": -364}, {"order": "parallel spins", "energy_meV_per_magnetic_atom": 0}]}, "structure": {"origin_choice": 2, "cell": {"a": 4.062, "c": 11.234}, "sites": [["Sr", "2c", 0.25, 0.25, 0.2795], ["Mn", "2a", 0.75, 0.25, 0], ["As", "2b", 0.75, 0.25, 0.5], ["As", "2c", 0.25, 0.25, 0.8637]], "relaxed_in": "r²SCAN", "starting_structure": "a calculated one from the Alexandria database"}, "ground_state": {"method": "r²SCAN", "program": "dft", "energy_above_hull_meV_per_atom": 35}, "notes_on_the_results": {"notes": ["By their coarse meshes of k-points, the list's energies can be several meV off.", "The crystal lies 35 meV per atom above another structure of this formula, one from our own calculations in space group Imm2.", "Spins are opposed in all of the Mn–Mn pairs at 2.87 Å and in none at 4.06 Å. The spins form alternating (100) layers, 2.0 Å apart.", "This is the lowest state found from nine collinear starts. The list's distances and energies, per Mn, are from rougher runs with fewer k-points, on the structure relaxed from parallel spins. With the two compared states relaxed and with the full k-points, this state lies 501 meV per Mn below parallel spins. The list leaves out further states, from −306 up."]}}